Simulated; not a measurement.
{"material": "amorphous SiO₂/largely crystalline HfO₂ with an oxide layer of 75% Mo and 25% Sc", "family": "dipole layers between amorphous silica and largely crystalline hafnia", "design": {"dopant": "Sc", "codopant": "Mo", "share": 75}, "added_cations_1e14_per_cm2": {"Mo": 5.44, "Sc": 1.81}, "method": "Learned potentials made this structure. NEP89 quenched the two films, and PET-MAD relaxed them, and then, with every mass set to 25 u, melted the middle of the stack at 5000 K, held it at 3200 K for 4.5 ps, cooled it to 1400 K in 9 ps and then to 100 K, and relaxed it. r²SCAN at 500 eV (PAW, Γ point, dipole correction) then relaxed it for up to 12 steps, towards 0.12 eV/Å. Atoms tagged 0 stayed where the potentials put them, and those tagged 2 moved as one body. The undoped stacks' and crystalline oxides' values were calculated beforehand in the DFT code, with the same PAW files. A threshold shift is the vacuum step of a blank, which is the same stack with a layer of HfO₂, less this stack's.", "check_against_measurements": "This method missed its check: for six elements, differences between mean shifts were 0.32 V off, where 0.25 was allowed and predicting no change gives 0.44. That supports a large change's direction, and not its size. The other quantities are unchecked. No measured shift was compared for Mo. Measured with Sc alone, in other stacks: −0.05 V for a whole film of its oxide, with fixed charge taken out (Adachi et al., ECS Transactions 11(4), 157, 2007).", "limits": "There is no silicon channel, gate metal or fixed charge, and the layer was put at the interface by hand. The potentials have no explicit long-range electrostatics. PET-MAD's energies favour large dipoles more than r²SCAN's do, so it probably exaggerates differences between layers. The slab's free faces can set its gap. The melt's height is fixed by an assumed volume for each oxide, which the added thickness mostly repeats.", "note": "This is one small glass. Its step scatters from glass to glass by 0.6 to 1.2 V, depending on the layer, so only the mean of many is a prediction. A state's shares are as the DFT code divides it among the atoms, and another division would give other shares.", "zero_of_the_shifts": "The blank only adds HfO₂ to HfO₂, which should shift nothing, yet its vacuum step lies 0.26 ± 0.05 V from that of the stack with no layer, for an unknown cause. So the zero of these shifts is unsure by about that much, and those from the blank were mostly more negative than the measured ones. This layer's mean shift is negative from the blank and positive from the stack with no layer, so the calculation doesn't show which way it moves a threshold.", "threshold_shift_of_all_cells_V": {"mean": -0.142, "standard_error": 0.07, "cells": 127, "mean_from_the_stack_with_no_layer": 0.121}, "r2SCAN": {"vacuum_step_hafnia_less_silica_eV": -1.428, "slab_gap_eV": 2.538, "highest_filled_state_shares": {"O": 0.95, "Si": 0.0, "Hf": 0.05, "Mo": 0.0, "Sc": 0.0}, "lowest_empty_state_shares": {"O": 0.38, "Si": 0.01, "Hf": 0.02, "Mo": 0.59, "Sc": 0.01}, "threshold_shift_V": 0.462, "largest_force_left_eV_per_angstrom": 0.24, "dopants": {"Mo": {"effective_coordination_number": 3.93, "oxygen_bond_angstrom": 1.781, "share_of_its_oxygens_on_Si": 0.29, "share_of_its_oxygens_on_Hf": 0.42}, "Sc": {"effective_coordination_number": 5.18, "oxygen_bond_angstrom": 2.059, "share_of_its_oxygens_on_Si": 0.18, "share_of_its_oxygens_on_Hf": 0.82}}, "Si_O_Si_bridges": 43, "oxygens_on_one_Si": 10, "O_O_bonds": 0}, "HSE06_on_that_structure": {"vacuum_step_hafnia_less_silica_eV": -1.513, "slab_gap_eV": 3.581}, "structure_from_the_learned_potentials": {"cell_angstrom": [10.5, 10.5, 30.0], "elements": "O Si Si Si O O O Si O O O O O O O Si O O Si Si O O Si O O Si O O Si O Si O Si O Si O O O Si O O O O O Si Si O O O Si O O O O Si O O Si O O O O O Si O Si O Si Si Si O O O O Hf O O O Hf Hf O Hf O Hf Hf O O Hf O O O O Hf O O O O Hf Hf O O O Hf O O Hf O O O O Hf O Hf Hf O O Hf Hf Hf O O O O O O O O O Hf O O Hf Hf Hf Hf O O O O Hf O O O O O O Mo O O O O O Mo O O O O O Sc Sc Mo O O O Mo O O O Mo Mo O O O", "tags": "00010101100101010011101101110001011110000001000010010101011110101100010112121211111222221212111212222222112122211212121121221211112122121122211111111111111111111111111111111", "positions_angstrom": [[7.743, 0.365, 5.42], [9.655, 6.299, 8.038], [7.18, 1.645, 6.295], [8.527, 7.008, 10.878], [1.966, 5.513, 5.622], [2.36, 3.319, 9.519], [10.245, 7.582, 7.253], [2.753, 9.638, 10.15], [2.502, 0.723, 10.476], [6.762, 8.245, 5.225], [7.498, 1.3, 7.873], [0.242, 2.052, 10.762], [8.402, 5.485, 7.388], [6.523, 9.452, 12.192], [0.429, 5.288, 7.96], [10.046, 1.158, 11.925], [3.124, 0.401, 6.646], [3.268, 7.054, 7.384], [1.176, 9.172, 12.673], [3.45, 9.977, 14.313], [8.882, 6.093, 12.132], [9.973, 4.476, 5.668], [5.518, 6.284, 10.893], [4.956, 7.334, 11.986], [5.882, 6.712, 7.213], [10.379, 7.686, 15.063], [7.29, 10.015, 9.893], [6.988, 6.771, 10.44], [1.796, 0.036, 7.516], [5.55, 1.588, 6.095], [4.544, 6.226, 7.971], [2.041, 8.719, 11.353], [3.195, 3.532, 8.062], [9.396, 6.686, 9.568], [8.658, 4.895, 13.193], [10.321, 1.826, 13.38], [8.248, 3.6, 12.227], [1.057, 1.199, 8.41], [6.973, 10.341, 8.422], [4.412, 6.795, 5.086], [4.245, 4.676, 7.588], [9.366, 8.758, 5.234], [4.045, 2.17, 8.171], [6.734, 2.035, 16.158], [7.913, 9.271, 5.814], [8.308, 4.665, 5.991], [7.144, 5.593, 5.187], [2.264, 9.379, 8.561], [9.082, 6.813, 14.957], [2.872, 6.86, 5.806], [5.365, 10.351, 8.064], [4.604, 6.342, 9.566], [7.734, 9.245, 7.463], [4.342, 9.333, 10.415], [6.051, 6.814, 5.601], [7.444, 5.018, 14.237], [7.751, 3.126, 5.965], [7.836, 9.83, 11.366], [6.386, 2.343, 10.353], [3.787, 1.006, 14.843], [0.5, 7.994, 13.588], [1.903, 3.441, 7.05], [8.8, 8.537, 11.342], [0.908, 4.65, 6.528], [4.238, 9.688, 12.993], [5.03, 8.948, 11.844], [0.64, 10.018, 6.545], [0.274, 8.526, 6.054], [4.538, 0.976, 7.213], [1.571, 1.901, 9.801], [1.712, 7.989, 5.416], [8.473, 0.761, 11.793], [6.062, 5.899, 19.249], [2.207, 5.921, 23.093], [9.757, 2.35, 20.797], [10.18, 2.425, 22.886], [8.825, 7.74, 20.949], [2.208, 9.421, 23.096], [4.843, 2.553, 20.735], [4.681, 5.871, 20.81], [3.548, 4.218, 21.095], [10.115, 5.998, 20.763], [3.452, 5.538, 16.217], [3.674, 9.42, 24.493], [6.338, 0.677, 23.391], [7.453, 2.428, 23.094], [4.926, 5.926, 22.909], [6.338, 7.675, 23.392], [8.844, 0.671, 17.128], [4.969, 0.674, 24.866], [1.742, 2.939, 15.337], [7.784, 4.177, 24.91], [9.802, 9.534, 20.797], [6.147, 4.188, 21.29], [0.855, 4.283, 21.204], [7.451, 9.426, 23.096], [1.476, 4.435, 17.569], [3.674, 2.419, 24.493], [8.93, 2.425, 24.474], [10.223, 7.675, 24.841], [7.782, 0.678, 24.909], [10.179, 5.924, 22.886], [3.672, 5.92, 24.491], [4.925, 9.425, 22.91], [0.796, 7.732, 21.287], [1.736, 0.702, 19.372], [2.526, 7.669, 24.91], [8.679, 5.873, 19.312], [2.526, 4.17, 24.909], [4.969, 7.671, 24.867], [1.094, 0.67, 23.374], [5.696, 8.697, 18.94], [4.883, 8.435, 17.077], [1.094, 4.17, 23.371], [3.174, 2.185, 19.649], [2.525, 0.67, 24.914], [7.451, 4.27, 19.618], [8.93, 5.924, 24.474], [2.06, 3.989, 19.63], [5.699, 2.252, 12.984], [10.224, 4.172, 24.842], [5.708, 6.645, 16.634], [10.221, 0.675, 24.842], [4.969, 4.174, 24.868], [3.62, 7.537, 20.852], [4.926, 2.427, 22.91], [5.612, 0.679, 21.1], [7.228, 4.421, 17.32], [4.878, 9.291, 20.74], [5.647, 3.279, 19.026], [2.208, 2.419, 23.096], [7.448, 7.537, 19.486], [1.093, 7.671, 23.372], [8.929, 9.424, 24.474], [5.14, 4.788, 17.577], [7.452, 5.925, 23.094], [8.426, 2.641, 18.951], [6.165, 7.637, 21.236], [7.784, 7.675, 24.908], [6.338, 4.176, 23.392], [10.179, 9.425, 22.886], [2.086, 3.5, 12.706], [8.744, 0.683, 20.973], [8.844, 4.134, 21.087], [8.146, 7.506, 17.421], [4.176, 3.114, 16.84], [2.131, 6.034, 17.219], [0.599, 9.499, 19.199], [5.531, 4.807, 11.539], [1.172, 6.174, 19.273], [0.837, 0.677, 21.233], [2.118, 0.977, 17.3], [3.675, 1.442, 16.6], [8.38, 9.382, 18.986], [3.18, 9.88, 19.873], [4.712, 0.299, 17.386], [0.987, 6.9, 16.057], [9.894, 9.016, 15.951], [2.04, 8.039, 19.715], [7.621, 5.98, 15.954], [8.142, 2.469, 17.002], [0.171, 10.195, 11.993], [0.637, 2.457, 19.308], [9.289, 3.159, 15.957], [6.457, 3.191, 11.808], [3.829, 8.971, 15.493], [6.851, 9.446, 16.393], [10.171, 4.634, 13.806], [0.903, 3.244, 13.877], [8.45, 9.356, 17.113], [3.586, 5.269, 18.81], [1.916, 10.012, 13.858], [3.068, 7.669, 17.861]]}, "structure_after_r2SCAN": {"cell_angstrom": [10.5, 10.5, 30.0], "elements": "O Si Si Si O O O Si O O O O O O O Si O O Si Si O O Si O O Si O O Si O Si O Si O Si O O O Si O O O O O Si Si O O O Si O O O O Si O O Si O O O O O Si O Si O Si Si Si O O O O Hf O O O Hf Hf O Hf O Hf Hf O O Hf O O O O Hf O O O O Hf Hf O O O Hf O O Hf O O O O Hf O Hf Hf O O Hf Hf Hf O O O O O O O O O Hf O O Hf Hf Hf Hf O O O O Hf O O O O O O Mo O O O O O Mo O O O O O Sc Sc Mo O O O Mo O O O Mo Mo O O O", "tags": "00010101100101010011101101110001011110000001000010010101011110101100010112121211111222221212111212222222112122211212121121221211112122121122211111111111111111111111111111111", "positions_angstrom": [[7.743, 0.365, 5.42], [9.655, 6.299, 8.038], [7.18, 1.645, 6.295], [8.534, 7.128, 10.852], [1.966, 5.513, 5.622], [2.372, 3.333, 9.514], [10.245, 7.582, 7.253], [2.809, 9.667, 10.113], [2.548, 0.748, 10.442], [6.762, 8.245, 5.225], [7.498, 1.3, 7.873], [0.3, 2.078, 10.788], [8.402, 5.485, 7.388], [6.616, 9.495, 12.183], [0.429, 5.288, 7.96], [10.171, 1.216, 12.009], [3.124, 0.401, 6.646], [3.268, 7.054, 7.384], [1.321, 9.147, 12.68], [3.674, 10.186, 14.196], [8.879, 6.237, 12.12], [9.973, 4.476, 5.668], [5.494, 6.47, 10.927], [4.903, 7.54, 11.999], [5.882, 6.712, 7.213], [10.627, 7.918, 15.08], [7.336, 10.162, 9.91], [6.962, 6.984, 10.482], [1.796, 0.036, 7.516], [5.55, 1.588, 6.095], [4.544, 6.226, 7.971], [2.122, 8.74, 11.315], [3.195, 3.532, 8.062], [9.366, 6.691, 9.556], [8.703, 5.084, 13.225], [10.442, 1.984, 13.428], [8.194, 3.736, 12.392], [1.057, 1.199, 8.41], [6.973, 10.341, 8.422], [4.412, 6.795, 5.086], [4.245, 4.676, 7.588], [9.366, 8.758, 5.234], [4.045, 2.17, 8.171], [7.038, 2.444, 16.338], [7.913, 9.271, 5.814], [8.308, 4.665, 5.991], [7.144, 5.593, 5.187], [2.264, 9.379, 8.561], [9.59, 6.77, 15.33], [2.872, 6.86, 5.806], [5.365, 10.351, 8.064], [4.618, 6.386, 9.569], [7.734, 9.245, 7.463], [4.413, 9.401, 10.316], [6.051, 6.814, 5.601], [7.571, 5.39, 14.31], [7.751, 3.126, 5.965], [7.922, 9.925, 11.362], [6.193, 2.278, 10.857], [3.593, 1.241, 14.727], [0.49, 8.011, 13.496], [1.903, 3.441, 7.05], [8.909, 8.655, 11.252], [0.908, 4.65, 6.528], [4.319, 10.188, 12.743], [5.081, 9.15, 11.784], [0.64, 10.018, 6.545], [0.274, 8.526, 6.054], [4.538, 0.976, 7.213], [1.594, 1.91, 9.79], [1.712, 7.989, 5.416], [8.609, 0.796, 11.879], [6.308, 6.454, 19.263], [2.44, 6.528, 23.098], [10.003, 2.926, 20.818], [10.413, 3.033, 22.892], [9.054, 8.312, 20.969], [2.441, 10.029, 23.101], [5.043, 3.146, 20.753], [4.944, 6.467, 20.813], [3.776, 4.847, 21.064], [10.354, 6.583, 20.772], [3.767, 5.99, 16.103], [3.907, 10.027, 24.499], [6.571, 1.284, 23.397], [7.686, 3.036, 23.099], [5.158, 6.534, 22.915], [6.571, 8.282, 23.397], [9.275, 1.1, 17.126], [5.202, 1.281, 24.871], [1.912, 3.291, 15.311], [8.017, 4.784, 24.916], [10.053, 10.091, 20.787], [6.38, 4.771, 21.292], [1.086, 4.858, 21.232], [7.684, 10.034, 23.102], [1.742, 5.005, 17.532], [3.906, 3.027, 24.499], [9.163, 3.032, 24.48], [10.456, 8.283, 24.846], [8.015, 1.285, 24.914], [10.412, 6.532, 22.892], [3.906, 6.528, 24.497], [5.158, 10.033, 22.916], [1.04, 8.347, 21.28], [1.976, 1.294, 19.387], [2.758, 8.277, 24.915], [8.924, 6.447, 19.32], [2.759, 4.778, 24.915], [5.202, 8.279, 24.872], [1.327, 1.278, 23.38], [5.961, 9.301, 18.918], [5.176, 8.914, 17.039], [1.327, 4.777, 23.377], [3.384, 2.773, 19.691], [2.758, 1.277, 24.92], [7.687, 4.837, 19.612], [9.163, 6.531, 24.479], [2.261, 4.603, 19.626], [5.661, 2.707, 13.491], [10.457, 4.779, 24.848], [5.962, 7.097, 16.686], [10.454, 1.282, 24.847], [5.202, 4.781, 24.873], [3.874, 8.126, 20.813], [5.159, 3.034, 22.916], [5.826, 1.278, 21.108], [7.457, 4.888, 17.377], [5.121, 9.889, 20.708], [5.86, 3.817, 19.043], [2.441, 3.026, 23.101], [7.686, 8.104, 19.494], [1.326, 8.279, 23.377], [9.162, 10.032, 24.479], [5.376, 5.18, 17.539], [7.686, 6.533, 23.1], [8.663, 3.153, 18.995], [6.408, 8.24, 21.232], [8.017, 8.282, 24.914], [6.571, 4.783, 23.398], [10.412, 10.032, 22.892], [2.123, 3.629, 12.629], [9.002, 1.245, 20.978], [9.077, 4.712, 21.083], [8.349, 8.008, 17.398], [4.414, 3.508, 16.722], [2.514, 6.539, 17.144], [0.866, 10.071, 19.201], [5.555, 5.019, 11.634], [1.411, 6.698, 19.336], [1.08, 1.278, 21.236], [2.191, 1.569, 17.323], [3.669, 1.923, 16.425], [8.686, 9.873, 18.937], [3.429, 10.464, 19.839], [4.692, 0.713, 17.13], [1.444, 7.5, 16.005], [9.985, 9.319, 15.728], [2.283, 8.6, 19.684], [7.848, 6.35, 16.028], [8.505, 2.818, 17.091], [0.383, 10.308, 12.151], [0.864, 3.066, 19.317], [9.538, 3.641, 16.018], [6.365, 3.39, 12.118], [4.437, 9.274, 15.251], [7.123, 9.994, 16.359], [10.261, 4.805, 13.684], [0.995, 3.45, 13.857], [8.711, 9.789, 17.037], [3.84, 5.798, 18.721], [2.163, 9.717, 13.944], [3.375, 8.193, 17.821]]}, "run_times": ["melt and quench of 2 cells with the learned potential PET-MAD, 64 runs (173 atoms): 3,276 to 6,754 s each on 4 vCPUs (AMD EPYC).", "r²SCAN relaxation, 128 runs (173 atoms): 110 to 1,056 s each on 16 vCPUs (AMD EPYC, Intel Xeon).", "HSE06 single point, 4 runs (173 atoms): 512 to 878 s each on 16 vCPUs (AMD EPYC, Intel Xeon)."]}